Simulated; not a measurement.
{"formula": "CeZr7O16", "space_group": "P1", "property": "spin–orbit splittings at the band edges", "method": {"name": "r²SCAN with spin–orbit coupling", "program": "dft", "known_error": "In our tests on 11 semiconductors with no atom heavier than tellurium, r²SCAN's split-off energies were typically 5% under the measured ones (in Carrier and Wei, arXiv:cond-mat/0403409), while its gaps are usually too narrow, and its spin splittings have had only one test against measurement (Sakano et al., arXiv:1205.3005)."}, "notes": ["The bands, and so the gap, were made self-consistent with spin–orbit coupling, with no atom moved.", "Coordinates of k are in the reciprocal axes of the conventional cell.", "The remaining notes are on the crystal's structure and ground state.", "The gap in r²SCAN is typically 20 to 30% too narrow, by our tests."], "structure": {"cell": {"a": 6.885, "b": 7.389, "c": 7.419, "alpha": 90.37, "beta": 116.57, "gamma": 116.52}, "sites": [["Ce", "1a", -0.0019, -0.002, -0.0008], ["Zr", "1a", 0.4169, 0.8922, 0.9698], ["Zr", "1a", 0.4197, 0.4042, 0.4788], ["Zr", "1a", 0.4917, 0.9634, 0.5348], ["Zr", "1a", 0.4988, 0.4643, 0.0404], ["Zr", "1a", 0.9126, 0.9413, 0.4329], ["Zr", "1a", 0.9139, 0.4332, 0.9297], ["Zr", "1a", 0.9942, 0.5048, 0.4961], ["O", "1a", 0.057, 0.2587, 0.4615], ["O", "1a", 0.0682, 0.7476, 0.9614], ["O", "1a", 0.176, 0.8383, 0.6166], ["O", "1a", 0.1923, 0.355, 0.1235], ["O", "1a", 0.2309, 0.5548, 0.8435], ["O", "1a", 0.2342, 0.0664, 0.3636], ["O", "1a", 0.3558, 0.6489, 0.5072], ["O", "1a", 0.3621, 0.1479, 0.9956], ["O", "1a", 0.553, 0.9389, 0.2877], ["O", "1a", 0.5675, 0.4458, 0.7942], ["O", "1a", 0.6716, 0.0864, 0.8689], ["O", "1a", 0.6822, 0.5834, 0.3768], ["O", "1a", 0.7167, 0.812, 0.1022], ["O", "1a", 0.7303, 0.3191, 0.5961], ["O", "1a", 0.8451, 0.9727, 0.6664], ["O", "1a", 0.8582, 0.4761, 0.1791]], "relaxed_in": "r²SCAN", "starting_structure": "a calculated one from the Alexandria database"}, "values": {"r²SCAN_gap_without_the_coupling_eV": 2.33, "r²SCAN_gap_with_the_coupling_eV": 2.23, "valence_top_at": "near k = (−0.56, 0.44, 0.44)", "conduction_bottom_at": "near k = (0.17, −0.33, 0.25)", "valence_spin_splitting_meV": 8, "conduction_spin_splitting_meV": 13}, "ground_state": {"method": "r²SCAN", "program": "dft", "energy_above_hull_meV_per_atom": 31, "magnetic_order": "none"}, "notes_on_the_results": {"notes": ["Without the coupling, the conduction edge at the zone-boundary point k = (0.5, −0.5, 0) has three levels within 185 meV. With it, the second pair of levels there lies 180 meV higher than the first, and the third 271 meV higher. The closest fit to one threefold level has a split-off energy of 175 meV. That doesn't count as a value, since they may be unrelated f levels of Ce.", "Without the coupling, the valence edge isn't a threefold level that lies clear of the other bands, so it gets no split-off energy.", "Spins at the valence edge: the band's two branches lie 8.0 meV apart. The edge lies 0.155 Å⁻¹ from the zone-boundary point k = (−0.5, 0.5, 0.5), where time reversal makes them meet, and 31 meV higher than the band there. That is more than the splitting, so the edge has been moved by something else, and no linear coefficient describes it.", "Spins at the conduction edge: the band's two branches lie 13 meV apart, with their spins roughly along [0 0 1]. The edge is a valley away from the k-points at which time reversal makes them meet, so it has no linear coefficient."]}, "run_times": {"this_property": ["r²SCAN+SOC single point with band energies (24 atoms, 36 k-points, with a search for the band edges over many further k-points): 2.3 min on 16 vCPUs (Intel Xeon)."]}}